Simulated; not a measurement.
{"material": "amorphous SiO₂/largely crystalline HfO₂ with an oxide layer of 75% Po and 25% La", "family": "dipole layers between amorphous silica and largely crystalline hafnia", "design": {"dopant": "La", "codopant": "Po", "share": 75}, "added_cations_1e14_per_cm2": {"La": 1.81, "Po": 5.44}, "method": "Learned potentials made this structure. NEP89 quenched the two films, and PET-MAD relaxed them, and then, with every mass set to 25 u, melted the middle of the stack at 5000 K, held it at 3200 K for 4.5 ps, cooled it to 1400 K in 9 ps and then to 100 K, and relaxed it. r²SCAN at 500 eV (PAW, Γ point, dipole correction) then relaxed it for up to 12 steps, towards 0.12 eV/Å. Atoms tagged 0 stayed where the potentials put them, and those tagged 2 moved as one body. The undoped stacks' and crystalline oxides' values were calculated beforehand in the DFT code, with the same PAW files. A threshold shift is the vacuum step of a blank, which is the same stack with a layer of HfO₂, less this stack's.", "check_against_measurements": "This method missed its check: for six elements, differences between mean shifts were 0.32 V off, where 0.25 was allowed and predicting no change gives 0.44. That supports a large change's direction, and not its size. The other quantities are unchecked. No measured shift was compared for Po.", "limits": "There is no silicon channel, gate metal or fixed charge, and the layer was put at the interface by hand. The potentials have no explicit long-range electrostatics. PET-MAD's energies favour large dipoles more than r²SCAN's do, so it probably exaggerates differences between layers. The slab's free faces can set its gap. The melt's height is fixed by an assumed volume for each oxide, which the added thickness mostly repeats.", "note": "This is one small glass. Its step scatters from glass to glass by 0.6 to 1.2 V, depending on the layer, so only the mean of many is a prediction. A state's shares are as the DFT code divides it among the atoms, and another division would give other shares.", "zero_of_the_shifts": "The blank only adds HfO₂ to HfO₂, which should shift nothing, yet its vacuum step lies 0.26 ± 0.05 V from that of the stack with no layer, for an unknown cause. So the zero of these shifts is unsure by about that much, and those from the blank were mostly more negative than the measured ones.", "threshold_shift_of_all_cells_V": {"mean": -0.697, "standard_error": 0.066, "cells": 127, "mean_from_the_stack_with_no_layer": -0.438}, "r2SCAN": {"vacuum_step_hafnia_less_silica_eV": -1.216, "slab_gap_eV": 3.293, "highest_filled_state_shares": {"Si": 0.01, "O": 0.91, "Hf": 0.02, "La": 0.01, "Po": 0.06}, "lowest_empty_state_shares": {"Si": 0.0, "O": 0.48, "Hf": 0.1, "La": 0.0, "Po": 0.42}, "threshold_shift_V": -0.568, "largest_force_left_eV_per_angstrom": 0.079, "dopants": {"La": {"effective_coordination_number": 4.12, "oxygen_bond_angstrom": 2.318, "share_of_its_oxygens_on_Si": 0.44, "share_of_its_oxygens_on_Hf": 0.33}, "Po": {"effective_coordination_number": 4.06, "oxygen_bond_angstrom": 2.112, "share_of_its_oxygens_on_Si": 0.29, "share_of_its_oxygens_on_Hf": 0.67}}, "Si_O_Si_bridges": 41, "oxygens_on_one_Si": 14, "O_O_bonds": 0}, "structure_from_the_learned_potentials": {"cell_angstrom": [10.5, 10.5, 30.0], "elements": "Si Si Si O O Si O Si O O O O O Si O Si O Si O O O Si O O Si O O O O O Si Si Si O Si Si O Si O O O O Si O Si O O O O O Si Si O O O Si Si O O O Si O O Si O O O O O O O O O O Hf O Hf Hf Hf O O Hf O O O O O O Hf Hf O Hf Hf O O Hf Hf O O Hf Hf Hf O O O Hf O Hf O Hf Hf O O O O O Hf O O Hf O O O O O O O O O O Hf O O O O O Hf O O Hf O O O Hf O O La O Po Po O O Po Po La Po O O O O O O O O Po O O", "tags": "01111111100001010101110111110010001100111110011111000000000100001001011121112222112112211221212212122121211122121112112211112121121122212122222111111111111111111111111", "positions_angstrom": [[6.223, 4.49, 6.733], [6.236, 4.145, 9.883], [8.662, 2.522, 10.821], [4.399, 0.557, 10.622], [9.226, 6.582, 12.869], [1.718, 5.718, 10.8], [0.859, 5.158, 9.531], [0.178, 6.309, 13.533], [1.05, 5.681, 12.307], [4.187, 0.811, 6.083], [7.568, 8.087, 6.184], [6.368, 3.982, 8.261], [7.666, 4.291, 5.985], [6.761, 9.394, 12.092], [9.73, 7.758, 7.666], [3.19, 0.607, 11.73], [4.166, 2.169, 8.277], [2.206, 7.121, 17.346], [9.373, 4.705, 7.92], [7.91, 7.097, 16.712], [3.506, 4.35, 18.144], [6.282, 7.127, 16.344], [4.89, 8.663, 6.538], [1.102, 3.057, 16.647], [9.076, 7.746, 11.752], [6.018, 5.746, 10.228], [8.281, 7.13, 10.464], [6.96, 10.444, 10.915], [3.679, 10.112, 8.376], [10.27, 10.38, 7.393], [7.5, 0.201, 9.441], [9.988, 9.17, 8.407], [6.169, 7.696, 6.993], [6.127, 0.39, 8.558], [6.703, 7.211, 10.077], [3.792, 3.555, 11.597], [9.416, 6.224, 5.636], [9.2, 7.764, 6.131], [9.982, 3.293, 10.324], [3.041, 4.827, 10.913], [6.089, 7.539, 14.813], [10.492, 8.366, 11.318], [1.391, 8.684, 10.544], [8.571, 9.499, 9.084], [10.389, 3.931, 8.932], [6.041, 8.036, 11.358], [8.32, 1.576, 9.518], [7.511, 3.687, 10.76], [2.185, 7.272, 10.528], [3.937, 1.324, 18.534], [9.216, 4.729, 6.289], [3.746, 9.859, 6.756], [6.428, 7.874, 8.617], [5.076, 3.48, 6.128], [2.205, 9.547, 6.216], [0.645, 10.102, 6.06], [0.906, 2.618, 6.39], [0.977, 9.071, 9.027], [0.717, 1.18, 5.588], [5.013, 3.315, 10.518], [3.995, 2.358, 6.657], [5.842, 6.102, 6.695], [2.51, 2.918, 6.264], [4.596, 0.791, 9.039], [1.218, 3.046, 13.759], [0.59, 2.769, 8.01], [10.373, 3.712, 5.714], [2.083, 9.984, 11.221], [10.183, 8.895, 5.365], [8.248, 8.896, 12.494], [3.415, 0.295, 13.286], [0.777, 7.705, 14.149], [9.754, 4.561, 22.813], [5.622, 5.622, 16.407], [7.752, 4.561, 19.271], [6.39, 3.019, 18.531], [1.005, 0.426, 23.106], [6.254, 8.335, 24.203], [2.75, 3.088, 24.205], [6.254, 9.809, 22.814], [1.718, 3.146, 20.202], [0.762, 9.574, 18.911], [6.253, 1.836, 22.62], [0.875, 0.562, 20.964], [4.273, 6.027, 21.004], [4.502, 1.792, 24.578], [1.003, 1.797, 24.578], [4.545, 0.598, 21.03], [6.014, 1.886, 20.36], [9.753, 3.09, 24.206], [2.755, 9.811, 22.82], [9.892, 6.935, 20.425], [6.25, 3.087, 24.205], [5.75, 8.298, 17.443], [1.004, 7.045, 24.579], [9.756, 8.339, 24.207], [4.531, 9.831, 18.443], [2.754, 1.839, 22.62], [9.902, 7.858, 18.476], [4.503, 0.425, 23.105], [4.501, 5.673, 23.099], [5.126, 3.872, 17.147], [6.256, 7.085, 22.616], [3.853, 10.31, 16.476], [7.999, 1.792, 24.577], [2.426, 1.401, 16.842], [1.613, 8.642, 17.317], [2.764, 1.452, 20.262], [8.004, 7.042, 24.572], [1.003, 5.678, 23.103], [6.186, 7.066, 20.507], [0.999, 4.239, 24.632], [9.441, 0.148, 18.786], [9.11, 2.205, 14.886], [1.399, 0.987, 18.485], [4.502, 4.233, 24.626], [9.577, 6.054, 17.165], [1.22, 5.925, 20.93], [9.759, 1.841, 22.622], [2.754, 8.337, 24.205], [3.19, 7.135, 16.031], [6.333, 0.134, 18.986], [4.787, 8.417, 20.089], [2.772, 9.643, 19.582], [8.002, 4.234, 24.628], [7.781, 3.095, 20.618], [9.756, 9.811, 22.818], [8.031, 5.885, 20.999], [5.993, 9.965, 13.314], [6.252, 4.558, 22.813], [2.849, 7.773, 20.622], [1.227, 0.572, 15.429], [4.505, 7.04, 24.572], [2.752, 7.088, 22.618], [9.764, 7.091, 22.619], [7.321, 0.269, 16.337], [8.002, 5.673, 23.101], [0.84, 8.416, 20.575], [2.75, 4.561, 22.817], [8.003, 0.423, 23.105], [4.506, 9.482, 24.63], [8.002, 9.483, 24.631], [1.006, 9.487, 24.635], [3.01, 4.601, 20.006], [4.368, 4.039, 13.021], [3.452, 7.582, 13.265], [5.305, 0.889, 14.826], [10.456, 5.309, 14.821], [9.635, 1.753, 20.418], [1.852, 4.281, 15.318], [4.366, 3.132, 20.529], [9.648, 5.423, 19.102], [0.081, 1.385, 13.793], [8.147, 2.114, 16.684], [5.223, 6.28, 13.218], [2.565, 8.681, 14.661], [8.968, 1.818, 12.209], [8.435, 4.414, 17.274], [8.058, 0.627, 21.02], [6.208, 5.72, 19.07], [7.802, 8.239, 20.043], [3.772, 2.756, 15.958], [2.832, 2.217, 11.596], [6.469, 2.806, 15.806], [7.846, 9.294, 18.212], [2.779, 6.82, 18.845], [1.114, 5.964, 17.021]]}, "structure_after_r2SCAN": {"cell_angstrom": [10.5, 10.5, 30.0], "elements": "Si Si Si O O Si O Si O O O O O Si O Si O Si O O O Si O O Si O O O O O Si Si Si O Si Si O Si O O O O Si O Si O O O O O Si Si O O O Si Si O O O Si O O Si O O O O O O O O O O Hf O Hf Hf Hf O O Hf O O O O O O Hf Hf O Hf Hf O O Hf Hf O O Hf Hf Hf O O O Hf O Hf O Hf Hf O O O O O Hf O O Hf O O O O O O O O O O Hf O O O O O Hf O O Hf O O O Hf O O La O Po Po O O Po Po La Po O O O O O O O O Po O O", "tags": "01111111100001010101110111110010001100111110011111000000000100001001011121112222112112211221212212122121211122121112112211112121121122212122222111111111111111111111111", "positions_angstrom": [[6.223, 4.49, 6.733], [6.189, 4.119, 9.871], [8.623, 2.507, 10.751], [4.366, 0.554, 10.618], [9.063, 6.422, 12.729], [1.662, 5.695, 10.814], [0.875, 5.131, 9.514], [-0.057, 6.053, 13.482], [0.93, 5.538, 12.283], [4.187, 0.811, 6.083], [7.568, 8.087, 6.184], [6.368, 3.982, 8.261], [7.666, 4.291, 5.985], [6.714, 9.333, 12.015], [9.73, 7.758, 7.666], [3.104, 0.632, 11.666], [4.166, 2.169, 8.277], [1.83, 6.664, 17.177], [9.373, 4.705, 7.92], [7.537, 6.699, 16.504], [3.175, 3.938, 17.926], [5.906, 6.763, 16.168], [4.89, 8.663, 6.538], [0.773, 2.652, 16.496], [9.016, 7.68, 11.712], [5.982, 5.717, 10.218], [8.258, 7.112, 10.387], [6.976, 10.434, 10.897], [3.679, 10.112, 8.376], [10.27, 10.38, 7.393], [7.503, 0.197, 9.418], [9.988, 9.17, 8.407], [6.169, 7.696, 6.993], [6.127, 0.39, 8.558], [6.679, 7.17, 10.039], [3.693, 3.509, 11.543], [9.416, 6.224, 5.636], [9.2, 7.764, 6.131], [9.935, 3.318, 10.318], [3.043, 4.89, 10.953], [5.686, 7.378, 14.711], [10.437, 8.344, 11.345], [1.335, 8.669, 10.554], [8.571, 9.499, 9.084], [10.389, 3.931, 8.932], [5.993, 8.006, 11.276], [8.311, 1.58, 9.439], [7.443, 3.631, 10.754], [2.105, 7.249, 10.548], [3.545, 0.87, 18.369], [9.216, 4.729, 6.289], [3.746, 9.859, 6.756], [6.428, 7.874, 8.617], [5.076, 3.48, 6.128], [2.205, 9.547, 6.216], [0.645, 10.102, 6.06], [0.906, 2.618, 6.39], [0.977, 9.071, 9.027], [0.717, 1.18, 5.588], [4.946, 3.317, 10.497], [3.995, 2.358, 6.657], [5.842, 6.102, 6.695], [2.51, 2.918, 6.264], [4.596, 0.791, 9.039], [0.942, 2.675, 13.631], [0.59, 2.769, 8.01], [10.373, 3.712, 5.714], [1.996, 9.99, 11.209], [10.183, 8.895, 5.365], [8.185, 8.82, 12.477], [3.301, 0.372, 13.22], [0.459, 7.405, 14.229], [9.343, 4.0, 22.565], [5.265, 5.261, 16.103], [7.381, 4.065, 19.042], [5.989, 2.563, 18.325], [0.594, -0.135, 22.858], [5.843, 7.774, 23.955], [2.339, 2.527, 23.957], [5.843, 9.247, 22.566], [1.298, 2.652, 19.953], [0.364, 9.105, 18.724], [5.842, 1.275, 22.372], [0.464, 0.037, 20.727], [3.887, 5.496, 20.76], [4.091, 1.23, 24.33], [0.593, 1.235, 24.33], [4.152, 0.064, 20.765], [5.588, 1.407, 20.121], [9.342, 2.529, 23.958], [2.344, 9.25, 22.572], [9.478, 6.448, 20.187], [5.84, 2.526, 23.957], [5.384, 7.838, 17.356], [0.593, 6.483, 24.331], [9.346, 7.778, 23.959], [4.15, 9.367, 18.352], [2.343, 1.278, 22.372], [9.51, 7.408, 18.248], [4.092, -0.136, 22.857], [4.09, 5.112, 22.851], [4.822, 3.523, 16.935], [5.846, 6.524, 22.368], [3.479, 9.83, 16.378], [7.588, 1.231, 24.329], [2.087, 1.0, 16.698], [1.229, 8.181, 17.124], [2.338, 0.97, 20.08], [7.594, 6.481, 24.324], [0.592, 5.117, 22.855], [5.784, 6.542, 20.254], [0.589, 3.678, 24.384], [9.061, -0.329, 18.582], [8.838, 1.743, 14.737], [1.008, 0.51, 18.275], [4.091, 3.672, 24.378], [9.201, 5.614, 16.916], [0.806, 5.396, 20.686], [9.349, 1.28, 22.374], [2.343, 7.776, 23.957], [2.833, 6.705, 15.882], [5.955, -0.308, 18.768], [4.388, 7.926, 19.946], [2.358, 9.16, 19.406], [7.591, 3.673, 24.38], [7.421, 2.566, 20.362], [9.345, 9.25, 22.571], [7.61, 5.338, 20.748], [5.866, 9.839, 13.197], [5.842, 3.997, 22.565], [2.44, 7.293, 20.437], [0.968, 0.151, 15.242], [4.094, 6.479, 24.324], [2.341, 6.527, 22.37], [9.353, 6.529, 22.371], [7.112, -0.182, 16.208], [7.591, 5.112, 22.853], [0.432, 7.904, 20.368], [2.34, 4.0, 22.569], [7.592, -0.138, 22.858], [4.095, 8.92, 24.382], [7.591, 8.922, 24.383], [0.595, 8.926, 24.387], [2.591, 4.117, 19.777], [4.193, 3.917, 13.01], [3.137, 7.479, 13.168], [5.014, 0.474, 14.82], [10.15, 4.955, 14.665], [9.222, 1.223, 20.206], [1.56, 3.867, 15.192], [3.941, 2.641, 20.333], [9.255, 4.961, 18.851], [-0.176, 1.014, 13.615], [7.879, 1.685, 16.508], [4.902, 6.184, 13.004], [2.245, 8.364, 14.698], [8.925, 1.727, 12.094], [8.047, 3.982, 17.015], [7.671, 0.08, 20.776], [5.833, 5.22, 18.774], [7.401, 7.71, 19.821], [3.446, 2.376, 15.81], [2.698, 2.219, 11.419], [6.202, 2.393, 15.659], [7.46, 8.836, 18.008], [2.405, 6.365, 18.664], [0.755, 5.493, 16.88]]}, "run_times": ["melt and quench of 2 cells with the learned potential PET-MAD, 64 runs (167 atoms): 2,121 to 5,614 s each on 4 vCPUs (AMD EPYC, Intel Xeon).", "r²SCAN relaxation, 128 runs (167 atoms): 525 to 2,650 s each on 16 vCPUs (AMD EPYC, Intel Xeon).", "HSE06 single point, 4 runs (167 atoms): 605 to 1,013 s each on 16 vCPUs (AMD EPYC)."]}